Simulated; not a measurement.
{"formula": "Ta5Mo4Co", "space_group": "P4/mmm", "property": "magnetic moments under pressure", "method": {"name": "r²SCAN, from cells of slightly less and more volume with the shape and atoms relaxed, at 0 K", "program": "dft", "known_error": "In our tests of r²SCAN on three strongly magnetic metals, the net moment's fall with pressure was within 12% of the measured one in two of them, but three times too small in YFe₂, and in 29 crystals whose d ln m/d ln V was 1 or more, another meta-GGA found no magnetic order in half, and typically differed by a factor of two in the rest."}, "notes": ["The values leave out spin–orbit coupling.", "The remaining notes are on the crystal's structure and ground state.", "r²SCAN puts the magnetic metals Cr, Fe and Co too low in energy beside many of their compounds, so one that has been made can seem unstable, most of all where that element is among its competing phases.", "A non-collinear magnetic order, of which none was calculated, may be lower.", "r²SCAN can give a metal moments that are too large, or that the real one lacks, and can choose the wrong order."], "caution": "The crystal's structure or ground state is in some doubt; see the notes after the results.", "values": {"log_moment_slope_with_log_volume": 1.44, "hydrostatic_bulk_modulus_GPa": 234}, "structure": {"cell": {"a": 3.203, "c": 15.828}, "sites": [["Ta", "1a", 0, 0, 0], ["Ta", "2g", 0, 0, 0.2044], ["Ta", "2g", 0, 0, 0.405], ["Mo", "2h", 0.5, 0.5, 0.1017], ["Mo", "2h", 0.5, 0.5, 0.3063], ["Co", "1d", 0.5, 0.5, 0.5]], "relaxed_in": "r²SCAN", "starting_structure": "a calculated one from the Alexandria database"}, "ground_state": {"method": "r²SCAN", "program": "dft", "energy_above_hull_meV_per_atom": 19, "magnetic_order": "ferromagnetic", "kind_of_order_is_decided_in_this_method": false}, "notes_on_the_results": {"notes": ["With 2% less and more volume (steps of 0.02 in ln V), and the shape and atoms relaxed, in the same magnetic order, the pressure changes by +4.87 and −4.49 GPa, which is a bulk modulus of 234 GPa. Each 1% of volume changes a by 0.33% and c by 0.35%.", "The integral of the spin density's size, which is 0.20 μB per atom, changes by −2.77% when squeezed and by +2.99% when stretched, so d ln m/d ln V is 1.44. The net moment changes by +0.005 and −0.005 μB per formula unit.", "The remaining notes are on the crystal's structure and ground state.", "The magnetic order is undecided, since the lowest states are too close to rank with confidence."]}, "run_times": {"this_property": ["r²SCAN relaxation in a fixed cell, 5 runs (10 atoms, 512 k-points, spin-polarised): from 18 s (1 step) to 30 s (3 steps) on 16 vCPUs (AMD EPYC), summing to 2.2 min."]}}